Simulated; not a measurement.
{"formula": "Pd6Pt2Sb", "space_group": "Immm", "property": "Bader charges", "method": {"name": "r²SCAN, with Bader's analysis of the density", "program": "our DFT code", "known_error": "In our tests on over 100 crystals, our DFT code's and VASP's mean charges of an element differed by 0.01 e in the median, and by about 0.3 e at most, in perchlorates, where our DFT code's match a calculation with all the electrons."}, "notes": ["Sites are numbered by element in the order of the structure's list, and are given only where an element's atoms differ by 0.05 e or more.", "A Bader charge is not an oxidation state: in a salt it's usually smaller, and in an alloy it also counts how the atoms share the space.", "Our own script averages the atoms' charges, and gives any maximum of the density on a bond between two like atoms of a non-metal or metalloid to those atoms.", "Electrons between the atoms, as in an electride, count as an atom's unless the density has a maximum there.", "The values leave out spin–orbit coupling."], "values": {"mean_charges_e": {"Pd": -0.04, "Pt": -0.3, "Sb": 0.83}, "charges_of_unlike_sites_e": {"Pd1": -0.09, "Pd2": -0.01}, "mean_basin_volumes_Å3": {"Pd": 15.5, "Pt": 17.6, "Sb": 16.2}}, "structure": {"cell": {"a": 4.656, "b": 7.618, "c": 8.14}, "sites": [["Pd", "4g", 0, 0.3161, 0], ["Pd", "8l", 0, 0.3203, 0.3315], ["Pt", "4i", 0, 0, 0.1684], ["Sb", "2c", 0.5, 0.5, 0]], "relaxed_in": "r²SCAN", "starting_structure": "a calculated one from the Alexandria database"}, "ground_state": {"method": "r²SCAN", "program": "our DFT code", "energy_above_hull_meV_per_atom": 83, "magnetic_order": "none"}, "run_times": {"this_property": ["Our DFT code, r²SCAN single point with Bader charges (9 atoms, 576 k-points): 46 s on 4 vCPUs (Intel Xeon)."]}}